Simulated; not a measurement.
{"formula": "Mg3Au2In", "space_group": "Pmc2_1", "property": "optical response and colour of a metal", "method": {"name": "r²SCAN", "program": "dft", "known_error": "In our tests on 21 metals, its reflectance near 633 nm missed the measured one by 4 percentage points in the median, but by 19 to 28 in copper, TiN and AuAl₂, and in an earlier test by 38 in VN."}, "notes": ["The spectrum is that of independent particles, without local fields or spin–orbit coupling. The free electrons' damping isn't calculated, but taken as 0.1 eV. The transitions between bands are smeared by 0.1 eV, and their lifetimes, which would smooth peaks and dips, are left out.", "A reflectance is a flat surface's at normal incidence, and the colour is that of its mirror reflection in daylight. They and ε are means over polarisations. The film is free-standing and has that mean ε, and the sunlight is AM1.5G. The sphere is far smaller than the wavelength, and a value for a range is a mean over photon energy.", "r²SCAN puts the filled d bands of Au too high, so any transitions from them begin too low, in a true metal by some tenths of an eV.", "The lowest plasmon is taken as the first energy at which ε₁ rises through zero with an ε₂ under 2, or under 5 if that zero is sharp. The strongest peak of energy loss can lie far higher. Over 8 eV ε₁ often grazes zero, so the plasmon can be many eV wide, and another zero could have counted. Its energy hasn't been tested against measurement."], "structure": {"cell": {"a": 4.413, "b": 8.593, "c": 6.196}, "sites": [["Mg", "2a", 0, 0.0539, 0], ["Mg", "2a", 0, 0.304, 0.3819], ["Mg", "2b", 0.5, 0.1938, 0.709], ["Au", "2a", 0, 0.3688, 0.8103], ["Au", "2b", 0.5, 0.1169, 0.2805], ["In", "2b", 0.5, 0.4333, 0.1018]], "relaxed_in": "r²SCAN", "starting_structure": "a calculated one from the Alexandria database"}, "values": {"unscreened_plasma_energy_of_free_electrons_eV": 5.97, "least_unscreened_plasma_energy_over_polarisations_eV": 5.38, "polarisation_of_plasmon_and_onset": "along a", "lowest_plasmon_eV": 11.22, "interband_onset_eV": null, "reflectance_percent": {"450 nm": 74, "550 nm": 72, "633 nm": 79, "650 nm": 80}, "permittivity_at_633_nm": {"ε1": -21, "ε2": 15}, "interband_ε2": {"0.5 eV": 128, "0.75 eV": 78, "1 eV": 61, "1.25 eV": 38, "1.5 eV": 28, "2 eV": 14, "3 eV": 8.4, "5 eV": 2.5}, "plasmonic_quality_−ε1/ε2_at_633_nm": 1.4, "colour_CIELAB": {"L*": 89, "a*": 2, "b*": 0, "C*": 2}, "sunlight_absorbed_by_an_opaque_piece_percent": 21, "daylight_through_a_10_nm_film_percent": 23, "width_of_hyperbolic_range_eV": 0.0, "absorption_of_a_small_sphere_in_water_um2_per_um3": {"400 to 700 nm": 13, "700 to 1350 nm": 2.2}, "mean_interband_ε2_from_800_to_2500_nm": 61}, "ground_state": {"method": "r²SCAN", "program": "dft", "energy_above_hull_meV_per_atom": 32, "magnetic_order": "none"}, "notes_on_the_results": {"notes": ["The free electrons' plasma energy is 5.97 eV (6.7 along a, 5.4 along b and 5.8 along c). The plasmon is given for light polarised along a, where the crystal conducts best. With the transitions between bands, the lowest plasmon lies at 11.22 eV, where that polarisation's ε₁ rises through zero and ε₂, with the free electrons' part, is 1.0.", "For light polarised along a, the ε₂ of the transitions between bands is already over 1 at 0.3 eV, the lowest energy that is looked at, so no onset is given. A clear window, in which it stays under 1 just above the plasmon, is looked for only where the plasmon lies under 5 eV.", "At 633 nm, depending on the polarisation, it reflects 80% along a, 73% along b and 83% along c, a contrast of 10 points.", "Between 0.5 and 5 eV, a small sphere of it in water absorbs with its most prominent peak at 4.92 eV, where its cross-section for each volume is 207 μm² per μm³ and ε is −3.1 + 2.4i. The sphere's plasmon needs ε₁ near −3.5 and a small ε₂."]}, "run_times": {"this_property": ["r²SCAN single point with independent-particle optics (12 atoms, 240 k-points, 60-point k-mesh for the optics, 151 bands, k·p interpolation between the k-points): 2.5 min on 4 vCPUs (Intel Xeon)."]}}